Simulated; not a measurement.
{"material": "amorphous SiO₂/largely crystalline HfO₂ with an oxide layer of Pr", "family": "dipole layers between amorphous silica and largely crystalline hafnia", "design": {"dopant": "Pr", "codopant": null, "share": 50}, "added_cations_1e14_per_cm2": {"Pr": 7.26}, "method": "Learned potentials made this structure. NEP89 quenched the two films, and PET-MAD relaxed them, and then, with every mass set to 25 u, melted the middle of the stack at 5000 K, held it at 3200 K for 4.5 ps, cooled it to 1400 K in 9 ps and then to 100 K, and relaxed it. r²SCAN in our DFT code at 500 eV (PAW, Γ point, dipole correction) then relaxed it for up to 12 steps, towards 0.12 eV/Å. Atoms tagged 0 stayed where the potentials put them, and those tagged 2 moved as one body. The undoped stacks' and crystalline oxides' values were calculated beforehand in our DFT code, with the same PAW files. A threshold shift is the vacuum step of a blank, which is the same stack with a layer of HfO₂, less this stack's. The learned potential is poor for open 4f shells, so it melted La in place of Pr, and only the DFT relaxation tells the two apart. There Pr is trivalent, with its 4f electrons held in the core, so their levels are left out of the gap.", "check_against_measurements": "This method missed its check: for six elements, differences between mean shifts were 0.32 V off, where 0.25 was allowed and predicting no change gives 0.44. That supports a large change's direction, and not its size. The other quantities are unchecked. No measured shift was compared for Pr.", "limits": "There is no silicon channel, gate metal or fixed charge, and the layer was put at the interface by hand. The potentials have no explicit long-range electrostatics. PET-MAD's energies favour large dipoles more than r²SCAN's do, so it probably exaggerates differences between layers. The slab's free faces can set its gap. The melt's height is fixed by an assumed volume for each oxide, which the added thickness mostly repeats.", "note": "This is one small glass. Its step scatters from glass to glass by 0.6 to 1.2 V, depending on the layer, so only the mean of many is a prediction. A state's shares are as our DFT code divides it among the atoms, and another division would give other shares.", "caution": "Some of these results are doubtful; see the notes after them.", "zero_of_the_shifts": "The blank only adds HfO₂ to HfO₂, which should shift nothing, yet its vacuum step lies 0.26 ± 0.05 V from that of the stack with no layer, for an unknown cause. So the zero of these shifts is unsure by about that much, and those from the blank were mostly more negative than the measured ones.", "threshold_shift_of_all_cells_V": {"mean": -0.682, "standard_error": 0.071, "cells": 128, "mean_from_the_stack_with_no_layer": -0.417}, "r2SCAN": {"vacuum_step_hafnia_less_silica_eV": -1.991, "slab_gap_eV": 3.462, "highest_filled_state_shares": {"O": 0.96, "Si": 0.04, "Hf": 0.0, "Pr": 0.01}, "lowest_empty_state_shares": {"O": 0.4, "Si": 0.0, "Hf": 0.55, "Pr": 0.04}, "threshold_shift_V": 0.466, "largest_force_left_eV_per_angstrom": 1.166, "dopants": {"Pr": {"effective_coordination_number": 5.97, "oxygen_bond_angstrom": 2.446, "share_of_its_oxygens_on_Si": 0.36, "share_of_its_oxygens_on_Hf": 0.73}}, "Si_O_Si_bridges": 45, "oxygens_on_one_Si": 7, "O_O_bonds": 0}, "structure_from_the_learned_potentials": {"cell_angstrom": [10.5, 10.5, 29.0], "elements": "O Si Si O O O Si O O O O Si O Si Si O Si Si O O O Si Si O O O O O O O O O Si O O O Si Si O O O Si O O O O Si O Si O Si O O O O Si O O Si Si O O Si Si O O Si O Si O O O Hf O O Hf O O Hf O O O Hf Hf Hf O O Hf O O Hf O O Hf O O O Hf O O O O O O Hf Hf O O O O O O O O O O O Hf Hf O O O O O O Hf Hf O O Hf O O Hf Hf Hf O O O O Hf O Hf Hf Hf Pr O Pr O O O O O Pr O O Pr O Pr Pr Pr Pr O O O", "tags": "11011110011110101111101110110111100101000000001100000110011111001001000012212211222112212211122211111112211121121222122111212212221122222111122111111111111111111111", "positions_angstrom": [[1.63, 2.596, 9.419], [1.592, 8.207, 9.357], [0.545, 3.571, 8.702], [9.101, 0.475, 13.019], [10.346, 4.274, 9.962], [5.679, 7.758, 12.224], [6.672, 2.748, 10.808], [4.433, 6.752, 5.115], [5.133, 9.379, 5.61], [0.106, 8.786, 9.828], [4.851, 5.492, 9.345], [9.807, 5.673, 10.614], [1.612, 9.114, 13.066], [8.955, 9.348, 6.751], [5.533, 6.391, 13.115], [5.259, 4.156, 5.17], [8.455, 5.07, 13.444], [5.443, 9.308, 11.796], [8.693, 3.567, 14.135], [3.639, 0.974, 9.498], [1.207, 4.197, 13.273], [8.358, 6.497, 8.005], [2.478, 9.79, 11.904], [3.36, 3.151, 11.229], [10.254, 3.946, 19.27], [4.256, 7.725, 7.552], [8.84, 6.425, 9.554], [9.088, 4.981, 11.93], [6.817, 6.023, 7.928], [5.773, 3.151, 12.083], [9.358, 6.046, 14.388], [6.63, 10.262, 12.395], [5.143, 0.404, 9.32], [9.848, 2.943, 7.727], [9.446, 10.3, 7.965], [4.045, 9.854, 12.389], [4.066, 5.213, 5.549], [2.708, 1.907, 10.403], [5.896, 3.523, 7.581], [5.955, 1.586, 5.655], [10.474, 4.151, 5.438], [6.244, 3.152, 6.035], [1.408, 8.662, 7.788], [2.59, 8.597, 5.547], [10.284, 9.016, 5.826], [8.441, 7.936, 7.325], [4.3, 3.772, 12.412], [10.28, 0.991, 10.284], [6.064, 0.06, 6.269], [7.864, 3.404, 5.848], [1.165, 8.214, 6.255], [2.559, 4.74, 5.101], [1.379, 4.453, 7.604], [6.044, 1.606, 9.888], [2.098, 0.922, 11.596], [1.242, 4.994, 6.052], [0.971, 6.608, 6.084], [2.487, 6.78, 9.141], [8.041, 0.328, 11.8], [9.735, 10.158, 9.594], [5.401, 9.549, 10.177], [6.968, 4.048, 9.876], [9.262, 3.897, 6.513], [3.867, 6.323, 8.342], [2.508, 8.979, 10.477], [5.434, 0.229, 7.769], [4.122, 8.143, 5.954], [0.504, 6.583, 11.101], [6.134, 4.733, 8.642], [9.126, 5.378, 7.155], [7.634, 10.082, 6.112], [3.843, 5.244, 7.148], [5.615, 10.34, 16.493], [5.554, 7.797, 22.082], [5.553, 0.02, 21.889], [0.874, 6.624, 16.796], [9.054, 7.796, 22.081], [7.306, 5.31, 23.844], [9.158, 4.284, 16.129], [7.41, 1.735, 20.254], [9.056, 0.02, 21.889], [0.303, 2.87, 23.894], [9.054, 4.018, 23.47], [9.129, 5.7, 19.563], [5.459, 1.834, 19.744], [3.803, 5.311, 23.844], [9.052, 2.546, 22.081], [1.957, 3.382, 14.928], [3.803, 8.119, 23.896], [7.303, 2.869, 23.899], [9.093, 2.275, 19.187], [9.117, 0.333, 18.44], [4.105, 6.71, 20.16], [9.055, 9.267, 23.472], [0.304, 8.119, 23.895], [0.305, 0.061, 23.846], [5.134, 6.623, 14.647], [1.986, 0.15, 19.705], [2.002, 8.185, 17.681], [3.884, 3.373, 13.928], [8.912, 7.754, 18.81], [0.721, 9.095, 19.891], [7.389, 5.115, 16.054], [0.303, 5.311, 23.844], [2.054, 4.017, 23.47], [9.101, 9.452, 19.81], [8.835, 2.615, 17.123], [7.121, 9.477, 20.131], [7.304, 0.06, 23.846], [3.611, 1.349, 20.3], [9.539, 5.801, 17.481], [9.056, 5.27, 21.886], [1.916, 0.914, 17.885], [2.055, 0.019, 21.889], [5.554, 5.271, 21.888], [5.554, 2.546, 22.083], [7.028, 6.72, 20.23], [5.554, 4.017, 23.471], [7.303, 6.682, 22.37], [3.255, 3.464, 16.57], [5.725, 8.58, 17.843], [0.358, 6.546, 20.287], [2.054, 2.545, 22.081], [2.177, 6.581, 15.315], [3.804, 2.87, 23.897], [3.804, 1.43, 22.372], [5.774, 5.216, 19.578], [7.304, 8.118, 23.898], [2.053, 5.27, 21.887], [2.054, 9.266, 23.471], [0.324, 1.424, 20.209], [6.318, 1.545, 15.557], [0.303, 6.681, 22.37], [5.555, 9.267, 23.472], [0.302, 1.431, 22.371], [2.054, 7.797, 22.079], [3.804, 0.061, 23.847], [4.642, 3.566, 19.379], [0.952, 1.682, 14.842], [2.107, 7.472, 19.62], [7.589, 4.282, 19.32], [7.303, 1.431, 22.372], [3.803, 6.682, 22.37], [5.499, 8.49, 19.856], [2.148, 3.522, 18.639], [3.511, 9.154, 19.777], [1.014, 6.726, 13.31], [2.103, 5.833, 18.325], [5.377, 5.646, 17.727], [7.969, 1.988, 11.434], [4.435, 5.406, 12.37], [10.354, 8.198, 16.023], [8.511, 0.955, 15.29], [7.355, 9.579, 15.814], [8.343, 9.916, 10.492], [5.469, 3.752, 15.92], [5.401, 1.007, 18.046], [1.638, 10.062, 16.004], [10.433, 2.383, 12.149], [8.026, 7.505, 16.601], [4.088, 7.202, 16.595], [0.728, 4.456, 16.163], [6.947, 5.572, 13.172], [3.913, 9.615, 15.848]]}, "structure_after_r2SCAN": {"cell_angstrom": [10.5, 10.5, 29.0], "elements": "O Si Si O O O Si O O O O Si O Si Si O Si Si O O O Si Si O O O O O O O O O Si O O O Si Si O O O Si O O O O Si O Si O Si O O O O Si O O Si Si O O Si Si O O Si O Si O O O Hf O O Hf O O Hf O O O Hf Hf Hf O O Hf O O Hf O O Hf O O O Hf O O O O O O Hf Hf O O O O O O O O O O O Hf Hf O O O O O O Hf Hf O O Hf O O Hf Hf Hf O O O O Hf O Hf Hf Hf Pr O Pr O O O O O Pr O O Pr O Pr Pr Pr Pr O O O", "tags": "11011110011110101111101110110111100101000000001100000110011111001001000012212211222112212211122211111112211121121222122111212212221122222111122111111111111111111111", "positions_angstrom": [[1.667, 2.629, 9.351], [1.555, 8.153, 9.418], [0.545, 3.571, 8.702], [9.108, 0.501, 13.1], [10.356, 4.346, 9.957], [5.55, 7.878, 12.197], [6.74, 2.775, 10.766], [4.433, 6.752, 5.115], [5.133, 9.379, 5.61], [0.277, 9.165, 9.902], [4.854, 5.47, 9.346], [10.012, 5.884, 10.374], [1.581, 9.31, 12.976], [8.955, 9.348, 6.751], [5.522, 6.451, 12.964], [5.259, 4.156, 5.17], [8.49, 5.344, 13.174], [5.428, 9.42, 11.768], [8.835, 3.796, 13.588], [3.709, 1.051, 9.483], [1.138, 4.53, 12.967], [8.358, 6.497, 8.005], [2.515, 9.854, 11.773], [3.339, 3.2, 11.167], [9.999, 4.163, 18.824], [4.256, 7.725, 7.552], [8.906, 6.581, 9.502], [9.381, 5.749, 11.878], [6.817, 6.023, 7.928], [5.786, 3.185, 11.999], [9.21, 6.222, 14.35], [6.634, 10.322, 12.404], [5.197, 0.464, 9.299], [9.848, 2.943, 7.727], [9.446, 10.3, 7.965], [4.051, 10.062, 12.348], [4.066, 5.213, 5.549], [2.723, 1.956, 10.336], [5.896, 3.523, 7.581], [5.955, 1.586, 5.655], [10.474, 4.151, 5.438], [6.244, 3.152, 6.035], [1.408, 8.662, 7.788], [2.59, 8.597, 5.547], [10.284, 9.016, 5.826], [8.441, 7.936, 7.325], [4.329, 3.821, 12.291], [10.167, 1.304, 10.142], [6.064, 0.06, 6.269], [7.864, 3.404, 5.848], [1.165, 8.214, 6.255], [2.559, 4.74, 5.101], [1.379, 4.453, 7.604], [6.146, 1.635, 9.834], [2.045, 0.941, 11.446], [1.242, 4.994, 6.052], [0.971, 6.608, 6.084], [2.522, 6.762, 9.076], [8.068, 0.38, 11.856], [9.759, 10.366, 9.58], [5.445, 9.631, 10.167], [7.047, 4.08, 9.85], [9.262, 3.897, 6.513], [3.867, 6.323, 8.342], [2.63, 8.878, 10.49], [5.434, 0.229, 7.769], [4.122, 8.143, 5.954], [0.759, 6.851, 10.569], [6.134, 4.733, 8.642], [9.126, 5.378, 7.155], [7.634, 10.082, 6.112], [3.843, 5.244, 7.148], [5.316, 10.02, 15.992], [5.254, 8.08, 21.522], [5.253, 0.303, 21.328], [0.421, 6.887, 16.328], [8.754, 8.079, 21.52], [7.006, 5.593, 23.283], [9.056, 4.215, 15.668], [7.131, 1.803, 19.73], [8.756, 0.303, 21.329], [0.003, 3.152, 23.333], [8.754, 4.3, 22.91], [8.844, 5.909, 19.071], [5.229, 1.422, 19.224], [3.503, 5.594, 23.284], [8.752, 2.829, 21.52], [1.92, 3.77, 14.568], [3.503, 8.402, 23.335], [7.003, 3.152, 23.339], [8.806, 2.491, 18.772], [8.786, 0.403, 17.94], [3.775, 6.887, 19.605], [8.755, 9.549, 22.912], [0.004, 8.402, 23.335], [0.005, 0.344, 23.286], [5.169, 6.572, 14.525], [1.71, 0.375, 19.144], [1.702, 8.359, 17.168], [3.888, 3.407, 13.794], [8.634, 7.874, 18.232], [0.397, 9.358, 19.354], [7.175, 4.782, 15.459], [0.003, 5.594, 23.284], [1.754, 4.299, 22.91], [8.77, 9.519, 19.288], [8.629, 2.636, 16.746], [6.772, 9.531, 19.616], [7.004, 0.342, 23.286], [3.293, 1.699, 19.731], [9.169, 5.852, 16.973], [8.756, 5.553, 21.326], [1.714, 1.175, 17.344], [1.755, 0.302, 21.329], [5.254, 5.554, 21.327], [5.254, 2.829, 21.523], [6.787, 6.761, 19.684], [5.254, 4.3, 22.91], [7.003, 6.965, 21.81], [3.165, 4.16, 16.259], [5.324, 8.32, 17.277], [0.036, 6.812, 19.764], [1.754, 2.828, 21.521], [1.769, 6.53, 14.918], [3.504, 3.153, 23.336], [3.504, 1.713, 21.812], [5.64, 5.088, 19.166], [7.004, 8.401, 23.337], [1.753, 5.553, 21.327], [1.754, 9.549, 22.911], [0.077, 1.692, 19.649], [6.182, 1.329, 15.578], [0.003, 6.964, 21.809], [5.255, 9.55, 22.912], [0.002, 1.714, 21.81], [1.754, 8.08, 21.519], [3.504, 0.343, 23.287], [5.056, 3.221, 18.386], [1.092, 1.969, 14.357], [1.79, 7.691, 19.112], [7.488, 4.333, 18.976], [7.003, 1.714, 21.812], [3.503, 6.965, 21.809], [5.116, 8.592, 19.216], [1.742, 3.695, 18.1], [3.153, 9.34, 19.325], [0.691, 7.126, 13.022], [1.736, 6.062, 17.844], [5.468, 5.726, 17.348], [7.984, 2.03, 11.494], [4.469, 5.446, 12.242], [10.313, 8.54, 15.343], [8.402, 0.518, 15.436], [7.049, 9.246, 15.373], [8.421, 10.011, 10.541], [5.351, 3.554, 15.872], [4.914, 0.19, 17.82], [1.556, 10.184, 15.352], [10.415, 2.424, 12.172], [7.278, 7.095, 16.183], [3.654, 6.889, 16.245], [0.538, 4.402, 15.996], [7.016, 5.805, 12.814], [3.642, 9.353, 15.28]]}, "notes_on_the_results": {"known_limit": "Where our DFT code holds a lanthanide's 4f shell in the core, it uses pslibrary's PAW files with an added f projector. That projector was set by agreement with VASP, so a repeat in VASP isn't wholly independent. "}, "run_times": ["melt and quench of 2 cells with the learned potential PET-MAD, 64 runs (164 atoms): 1,977 to 4,476 s each on 4 vCPUs (AMD EPYC, Intel Xeon).", "r²SCAN relaxation in our DFT code, 128 runs (164 atoms): 141 to 1,120 s each on 16 vCPUs (AMD EPYC, Intel Xeon).", "HSE06 single point in our DFT code, 4 runs (164 atoms): 504 to 854 s each on 16 vCPUs (AMD EPYC, Intel Xeon)."]}